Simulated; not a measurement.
{"formula": "Au2Ga", "space_group": "Cmc2_1", "property": "plasma frequency and Fermi velocity", "method": {"name": "r²SCAN", "program": "The DFT code and BoltzTraP2 26.3.1", "known_error": "In our tests on 28 metals, its plasma frequencies missed the measured ones by 13% in the median and were mostly too high, most of all in the magnets Fe and FeSn, at 1.7 and 2.6 times the measured."}, "notes": ["BoltzTraP2 interpolated the bands from 3192 irreducible k-points. The sums over the Fermi surface are at 300 K, without spin–orbit coupling. The plasma frequency is Drude's, unscreened. All electrons are taken to have one mean free path λ, which isn't calculated. Correlations that make electrons heavier are left out.", "The remaining notes are on the crystal's structure and ground state.", "A real form can lie above another if it is made at high pressure or temperature. DFT can also misrank two forms, as r²SCAN puts rutile above anatase, and hcp Co above bcc."], "values": {"plasma_frequency_eV": 4.18, "rms_fermi_velocity_1e5_m_per_s": 8.49, "resistivity_times_mean_free_path_1e-16_ohm_m2": 25.0, "lowest_plasma_frequency_eV": 3.89, "highest_plasma_frequency_eV": 4.39, "resistivity_times_mean_free_path_along_best_axis_1e-16_ohm_m2": 23.3, "resistivity_times_mean_free_path_along_worst_axis_1e-16_ohm_m2": 27.3}, "structure": {"cell": {"a": 3.362, "b": 17.85, "c": 6.875}, "sites": [["Au", "4a", 0, 0.0356, 0], ["Au", "4a", 0, 0.1771, 0.4011], ["Au", "4a", 0, 0.3298, 0.5458], ["Au", "4a", 0, 0.4137, 0.1761], ["Ga", "4a", 0, 0.2098, 0.7709], ["Ga", "4a", 0, 0.4405, 0.8035]], "relaxed_in": "r²SCAN", "starting_structure": "a measured one from the Crystallography Open Database"}, "ground_state": {"method": "r²SCAN", "program": "dft", "energy_above_hull_meV_per_atom": 20, "magnetic_order": "none"}, "notes_on_the_results": {"notes": ["The plasma frequency is 4.39 eV along a, 4.24 along b and 3.89 along c, with a root mean square of 4.18. On their own k-mesh, these sums have 0.16 states per eV and atom at the Fermi level.", "The resistivity times λ is 23.3 × 10⁻¹⁶ Ω m² along a, 24.8 along b and 27.3 along c, with a harmonic mean of 25.0.", "The remaining notes are on the crystal's structure and ground state.", "Another structure of this formula, one from Alexandria in space group P2_1/m, lies 18 meV per atom below the crystal."]}, "run_times": {"this_property": ["r²SCAN single point with band energies, 13 runs (12 atoms, 240 k-points): from 20 s (bands at 80 k-points) to 63 s (bands at 798 k-points) on 16 vCPUs (AMD EPYC), summing to 9.4 min.", "BoltzTraP2, band interpolation and Boltzmann transport, 4 runs (12 atoms, 7 bands): from 5 s (80 irreducible k-points) to 17 s (1,203 irreducible k-points) on 4 vCPUs (AMD EPYC), summing to 39 s.", "BoltzTraP2, band interpolation and Boltzmann transport (12 atoms, 7 bands, 3,192 irreducible k-points): 39 s on 32 vCPUs (AMD EPYC).", "Together these used 2.9 vCPU-hours."]}}